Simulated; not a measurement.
{"formula": "Sr4P2Te", "space_group": "Fd-3m", "property": "electronic permittivity and Born charges", "method": {"name": "HSE06 perturbation theory, with the ions held, on the structure from r²SCAN+rVV10", "program": "dft", "known_error": "In our tests of HSE06 on 19 crystals without moments, the electronic permittivity was typically 2% from the measured one, and at worst 35% too low."}, "notes": ["The indices and the reflectance, at normal incidence, hold well below the gap and above the vibrations, and the polarisability is by Clausius and Mossotti's relation.", "Tensors have x along a and y in the plane of a and b, and a Born tensor is that of the atom at its site's listed position, with a row for each direction of the field.", "The structure's stability wasn't tested in HSE06.", "The values leave out spin–orbit coupling.", "The remaining notes are on the crystal's structure and ground state.", "The gap in r²SCAN+rVV10 is typically 20 to 30% too narrow, by our tests."], "caution": "Some of these results are doubtful; see the notes after them.", "structure": {"origin_choice": 2, "cell": {"a": 13.007}, "sites": [["Sr", "32e", 0.2322, 0.2322, 0.2322], ["P", "16c", 0, 0, 0], ["Te", "8b", 0.375, 0.375, 0.375]], "relaxed_in": "r²SCAN+rVV10", "starting_structure": "a calculated one from the Alexandria database"}, "values": {"electronic_permittivity": 4.62, "refractive_index": 2.15, "principal_refractive_indices": [2.149, 2.149, 2.149], "birefringence": 0.0, "reflectance_below_the_gap": 0.133, "electronic_polarisability_Å3_per_formula_unit": 35.9, "electronic_permittivity_tensor": [[4.62, 0, 0], [0, 4.62, 0], [0, 0, 4.62]], "born_charges_e": [{"site": "Sr", "mean": 1.93, "tensor": [[1.93, 0.07, 0.07], [0.07, 1.93, 0.07], [0.07, 0.07, 1.93]]}, {"site": "P", "mean": -2.75, "tensor": [[-2.75, -0.31, -0.31], [-0.31, -2.75, -0.31], [-0.31, -0.31, -2.75]]}, {"site": "Te", "mean": -2.21}]}, "ground_state": {"method": "r²SCAN+rVV10", "program": "dft", "energy_above_hull_meV_per_atom": 77, "magnetic_order": "none"}, "notes_on_the_results": {"notes": ["The field's k-mesh was a little too coarse. So HSE06's response is corrected by two thirds of the change that r²SCAN shows from that mesh to a converged one, since HSE06's electronic permittivity changed by about that share in our tests. Uncorrected, the mean electronic permittivity is 4.55.", "The remaining notes are on the crystal's structure and ground state.", "The crystal's relaxation began in space group I4_1/amd with 14 atoms in the primitive cell, and ended within 0.03 Å of the higher symmetry of space group Fd-3m."]}, "run_times": {"this_property": ["HSE06 single point (14 atoms, 2×2×2 k-mesh): 9 s on 16 vCPUs (AMD EPYC).", "HSE06 DFPT permittivity and Born charges with their ground state (14 atoms, 2×2×2 k-mesh): 4.4 min on 32 vCPUs (AMD EPYC).", "r²SCAN DFPT permittivity and Born charges with their ground state (14 atoms, 2×2×2 k-mesh): 3.3 min on 4 vCPUs (Intel Xeon).", "r²SCAN DFPT permittivity and Born charges with their ground state (14 atoms, 3×3×3 k-mesh, 4×4×4 k-mesh for the field's response in a reduced basis): 2.3 min on 16 vCPUs (AMD EPYC).", "Together these used 3.2 vCPU-hours."]}}